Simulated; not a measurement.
{"case": "Sb in place of Si at the interface of TiSi(101) on Si(001)", "method": "The results below are calculated by density functional theory, and not measured. Each follows the name of its functional. The learned potential PET-MAD relaxed 196 starting structures. From its lowest and displacements of the best, r²SCAN in our DFT code (PAW, 500 eV, Gaussian smearing of 0.1 eV) relaxed 20 to 0.02 eV/Å on a shifted 3×3 k-mesh, and gave the listed sites' values on 6×6. The slab has a dipole correction. Its two ends are held, at the distance that PET-MAD's relaxation or else the clean cell gave, unless r²SCAN's stress across it was over 0.3 GPa and so reset that. HSE06, also in our DFT code, ran on the whole cell at r²SCAN's structures. Its value is its difference from r²SCAN on 4×4, added to r²SCAN's. Taking that on 3×3 instead moves the energies and shifts that are given by up to 0.01 eV. For 4 of HSE06's sites our DFT code warned that a state with a gap or unpaired electrons might lie lower, which wasn't pursued. Band edges are the bulk crystal's in the same functional, placed in the cell by the potential at its atoms. For the lower density, only each region's lowest site, and any undistorted rival of a distorted one, were relaxed again by r²SCAN in a wider cell, with spin where they had it and values on 3×3. The meshes leave a change of under about 0.03 eV between the densities unresolved. A site has spin only where a moment is given. Nothing has spin–orbit coupling.", "check_against_measurements": "This method failed its check against measurements: r²SCAN missed 14 segregation and partition energies at silicides and germanides by 0.46 eV (root mean square), against 0.28 eV for guessing zero, though nearly all of those rest on one study each and about half weren't at equilibrium. Its shifts at the lowest site missed 22 measured changes in the effective barrier, mostly at unknown densities of dopant, by 0.26 eV, against 0.29 eV for guessing no change, and had the right sign for only 11 of the 15 that were 0.1 eV or more. No measurement tested the segregation energy from the semiconductor's interior, which site is lowest, the barriers themselves, or any value in HSE06 or at the lower density.", "numerical_checks": "In 24 cases at contacts, r²SCAN single points in VASP came within 0.08 eV of our DFT code's for one segregation energy each and any shift, and a finer k-mesh moved those by up to 0.04 eV. A longer search found no lower site for that energy but for a form of Se in Si that only a dense sheet can take. A slab thinner by a fifth moved four dopants' energies at one contact by up to 0.07 eV from the semiconductor's interior and 0.13 eV from the metal's.", "limits": "This is one ordered interface at 0 K, with one dopant atom in each cell. It has no steps, dislocations, vacancies, clusters or second phases, which can dominate a real sample, and nothing tests whether so much of the dopant would dissolve.", "interface": "Calculated figures here are r²SCAN's, unless another method is named. TiSi (FeB type, space group Pnma, with a = 6.51, b = 3.63 and c = 4.99 Å before straining) is laid with its (101) face on Si(001), and its [0 1 0] direction along the semiconductor's [1 −1 0]. The semiconductor has r²SCAN's own lattice, and the contact is strained to fit it, by +6.0% along that direction and −6.1% across it. This orientation was picked because it fits a small cell, and needn't be the one in which a real film grows. The Si ends in a plane of 4 Si, with 2 bonds between those atoms. The next plane has 4 Si and 2 Ti, and the one over it 4 Si and 2 Ti. The bonds from the semiconductor to the contact, up to 1.2 times the sum of the covalent radii, are 8 Si–Ti of 2.70 to 2.83 Å and 2 Si–Si of 2.55 Å. The slab has 30 Å of the semiconductor under 13 Å of the contact. The contact's far face is held on the strained crystal's sites, and is bare. Hydrogen closes every bond of the semiconductor's far face. The learned potential PET-MAD searched over where each crystal ends and how the two lie, with single atoms of Ti and Si added or removed, and r²SCAN relaxed 10 of its lowest structures. The lowest of those was taken. Short anneals with that potential then found no lower arrangement of the same atoms. The search may have missed a lower structure, and kept only abrupt ones, so any mixing or further reaction of the two crystals is left out. The structure wasn't compared with a measured one.", "definitions": "The segregation energy is that of the cell with Sb on the lowest site found at the interface, less that with it on the lowest found in one side's interior, both in place of Si. It is negative where the dopant prefers the interface, which reaches from about 3.6 Å under the boundary to 4.0 Å over it. The boundary is the height at which Si, below, meets TiSi. The energies in sites count from that lowest site at the interface. Every cell is neutral and has one dopant, so in an interior too the dopants form a sheet. Its carriers can pass to the other side, 1 to 2 nm away, so that reference isn't a bulk crystal's at a set Fermi level. The shift is the doped cell's barrier for electrons less the clean cell's, from the electrostatic potential at the deep atoms of each side, so that it includes any band bending in the first 1 to 2 nm. The barrier for holes changes by as much the other way. A barrier lies between the Fermi level and a band edge of bulk Si, and is negative where the Fermi level is in that band. Sb was also tried in place of Ti or as an interstitial, with DFT only where the potential put that near the lowest. Sites that replace different atoms are compared at the chemical potentials that the crystals Si and TiSi set.", "warnings": ["Some of these results are doubtful; see the notes after them."], "dopant_density_in_1e14_per_cm2": 1.69, "segregation_energy_eV": {"from the interior of Si": {"r2SCAN": -0.76, "HSE06": -0.84}, "from the interior of TiSi": {"r2SCAN": -1.34, "HSE06": -1.38}}, "electron_barrier_shift_eV": {"r2SCAN": -0.34, "HSE06": -0.38}, "lowest_site_at_the_interface": {"relaxed_in": "r2SCAN", "place": "the second atomic layer of Si", "sort": "in place of Si", "height_over_the_boundary_A": -2.0, "neighbours": "4 Si at 2.54 to 2.62 Å", "replaces_atom": 81}, "partition_energy_eV": {"inside TiSi less inside Si": {"r2SCAN": 0.58, "HSE06": 0.55}}, "barriers_eV": {"r2SCAN": {"clean": {"for electrons": 0.44, "for holes": 0.34}, "doped": {"for electrons": 0.1, "for holes": 0.68}}, "HSE06": {"clean": {"for electrons": 0.6, "for holes": 0.56}, "doped": {"for electrons": 0.22, "for holes": 0.94}}}, "at_a_lower_density_in_r2SCAN": {"dopant_density_in_1e14_per_cm2": 0.84, "segregation_energy_eV": {"from the interior of Si": -0.77, "from the interior of TiSi": -1.43}, "electron_barrier_shift_eV": -0.17, "neighbours_at_the_interface": "4 Si at 2.55 to 2.63 Å"}, "sites": [{"relaxed_in": "r2SCAN", "place": "the interior of Si", "sort": "in place of Si", "height_over_the_boundary_A": -15.6, "neighbours": "4 Si at 2.56 Å", "replaces_atom": 44, "counts_as_the_interface": false, "energy_eV": {"r2SCAN": 0.76, "HSE06": 0.84}, "raises_the_upper_ends_levels_against_the_lowers_by_eV": {"r2SCAN": 0.5}}, {"relaxed_in": "r2SCAN", "place": "the seventh atomic layer of Si", "sort": "in place of Si", "height_over_the_boundary_A": -8.8, "neighbours": "4 Si at 2.56 to 2.57 Å", "replaces_atom": 49, "counts_as_the_interface": false, "energy_eV": {"r2SCAN": 0.66}, "raises_the_upper_ends_levels_against_the_lowers_by_eV": {"r2SCAN": 0.45}}, {"relaxed_in": "r2SCAN", "place": "the third atomic layer of Si", "sort": "in place of Si", "height_over_the_boundary_A": -3.3, "neighbours": "4 Si at 2.55 to 2.57 Å", "replaces_atom": 80, "counts_as_the_interface": true, "energy_eV": {"r2SCAN": 0.35, "HSE06": 0.35}, "electron_barrier_shift_eV": {"r2SCAN": -0.48, "HSE06": -0.62}}, {"relaxed_in": "r2SCAN", "place": "the second atomic layer of Si", "sort": "in place of Si", "height_over_the_boundary_A": -2.1, "neighbours": "4 Si at 2.54 to 2.68 Å and 1 Ti at 2.81 Å", "replaces_atom": 87, "counts_as_the_interface": true, "energy_eV": {"r2SCAN": 0.24}, "electron_barrier_shift_eV": {"r2SCAN": -0.35}}, {"relaxed_in": "r2SCAN", "place": "the second atomic layer of Si", "sort": "in place of Si", "height_over_the_boundary_A": -2.0, "neighbours": "4 Si at 2.54 to 2.62 Å", "replaces_atom": 81, "counts_as_the_interface": true, "energy_eV": {"r2SCAN": 0.0, "HSE06": 0.0}, "electron_barrier_shift_eV": {"r2SCAN": -0.34, "HSE06": -0.38}}, {"relaxed_in": "r2SCAN", "place": "the first atomic layer of Si", "sort": "in place of Si", "height_over_the_boundary_A": -0.8, "neighbours": "6 Si at 2.57 to 2.93 Å and 1 Ti at 2.98 Å", "replaces_atom": 88, "counts_as_the_interface": true, "energy_eV": {"r2SCAN": 0.23}, "electron_barrier_shift_eV": {"r2SCAN": -0.27}}, {"relaxed_in": "r2SCAN", "place": "the first atomic layer of TiSi", "sort": "in place of Si", "height_over_the_boundary_A": 0.3, "neighbours": "4 Si at 2.66 to 3.11 Å and 4 Ti at 2.76 to 3.12 Å", "replaces_atom": 106, "counts_as_the_interface": true, "energy_eV": {"r2SCAN": 0.07, "HSE06": 0.02}, "electron_barrier_shift_eV": {"r2SCAN": -0.1, "HSE06": -0.11}}, {"relaxed_in": "r2SCAN", "place": "the interior of TiSi", "sort": "in place of Si", "height_over_the_boundary_A": 8.5, "neighbours": "7 Ti at 2.64 to 2.89 Å and 2 Si at 2.65 Å", "replaces_atom": 132, "counts_as_the_interface": false, "energy_eV": {"r2SCAN": 1.34, "HSE06": 1.38}}, {"relaxed_in": "r2SCAN", "place": "the interior of TiSi", "sort": "in place of Si", "height_over_the_boundary_A": 8.8, "neighbours": "7 Ti at 2.58 to 2.78 Å and 2 Si at 2.62 Å", "replaces_atom": 133, "counts_as_the_interface": false, "energy_eV": {"r2SCAN": 1.37}}], "change_in_an_electrons_potential_energy": {"about": "In r²SCAN, with the dopant on that lowest site: the median over the other atoms in slices of 4 Å, against the deep atoms of Si.", "height_over_the_boundary_A": [-30, -27, -22, -18, -14, -10, -6, -2, 2, 6, 10, 13], "eV": [0.0, 0.0, 0.0, 0.0, 0.0, 0.0, -0.02, 0.05, 0.29, 0.32, 0.33, 0.34]}, "structures": {"about": "Cartesian positions in Å, both relaxed in r²SCAN. The doped one has the lowest site at the interface, and began from PET-MAD's relaxed structure. Atoms count from 1.", "cell": [[7.6993, 0.0, 0.0], [0.0, 7.6993, 0.0], [0.0, 0.0, 58.937]], "boundary_z": 38.38, "held_atoms": [1, 2, 9, 10, 17, 18, 25, 26, 33, 34, 35, 36, 37, 38, 39, 40, 143, 144, 146, 147, 148, 149, 154, 155, 157, 158, 159, 160], "clean": ["Si 3.558 3.859 7.873", "Si 3.905 5.785 9.158", "Si 5.826 1.935 10.518", "Si 5.789 3.859 11.877", "Si 0.015 0.010 13.238", "Si 0.017 1.935 14.599", "Si 1.942 5.784 15.960", "Si 1.942 0.009 17.321", "Si 3.558 0.010 7.871", "Si 3.905 1.934 9.159", "Si 5.826 5.784 10.518", "Si 5.789 0.010 11.878", "Si 0.015 3.859 13.238", "Si 0.017 5.784 14.599", "Si 1.942 1.934 15.960", "Si 1.942 3.859 17.322", "Si 7.407 3.860 7.876", "Si 0.057 5.785 9.161", "Si 1.977 1.935 10.519", "Si 1.940 3.860 11.879", "Si 3.865 0.010 13.239", "Si 3.867 1.935 14.600", "Si 5.792 5.784 15.960", "Si 5.792 0.009 17.321", "Si 7.407 0.011 7.877", "Si 0.057 1.935 9.160", "Si 1.977 5.784 10.519", "Si 1.940 0.010 11.879", "Si 3.865 3.859 13.239", "Si 3.867 5.784 14.600", "Si 5.792 1.934 15.960", "Si 5.792 3.859 17.322", "H 2.086 3.859 7.664", "H 4.129 3.859 6.501", "H 2.086 0.010 7.659", "H 4.132 0.010 6.502", "H 0.270 3.860 6.501", "H 5.933 3.861 7.679", "H 5.932 0.012 7.684", "H 0.266 0.010 6.500", "Si 3.867 3.859 18.683", "Si 3.867 5.784 20.044", "Si 5.792 1.933 21.404", "Si 5.792 3.858 22.764", "Si 0.018 0.009 24.129", "Si 0.018 1.936 25.489", "Si 1.943 5.779 26.847", "Si 1.943 0.006 28.202", "Si 3.868 3.860 29.581", "Si 3.867 0.009 18.682", "Si 3.867 1.933 20.043", "Si 5.792 5.784 21.405", "Si 5.792 0.009 22.767", "Si 0.018 3.857 24.124", "Si 0.018 5.780 25.487", "Si 1.943 1.936 26.850", "Si 1.943 3.859 28.217", "Si 3.868 0.005 29.560", "Si 0.018 3.859 18.683", "Si 0.018 5.784 20.044", "Si 1.942 1.933 21.404", "Si 1.942 3.858 22.764", "Si 3.867 0.009 24.129", "Si 3.867 1.936 25.489", "Si 5.792 5.779 26.847", "Si 5.792 0.006 28.202", "Si 0.018 3.860 29.581", "Si 0.018 0.009 18.682", "Si 0.018 1.933 20.043", "Si 1.942 5.784 21.405", "Si 1.942 0.009 22.767", "Si 3.867 3.857 24.124", "Si 3.867 5.780 25.487", "Si 5.792 1.936 26.850", "Si 5.792 3.859 28.217", "Si 0.018 0.005 29.560", "Si 3.868 5.793 30.936", "Si 5.792 1.918 32.286", "Si 5.792 3.852 33.621", "Si 0.018 0.026 35.060", "Si 0.018 1.956 36.416", "Si 1.943 4.908 37.554", "Si 3.868 1.921 30.927", "Si 5.792 5.797 32.298", "Si 5.792 0.013 33.684", "Si 0.018 3.820 34.972", "Si 0.018 5.747 36.340", "Si 1.943 2.476 37.736", "Si 0.018 5.793 30.936", "Si 1.943 1.918 32.286", "Si 1.943 3.851 33.621", "Si 3.868 0.026 35.060", "Si 3.868 1.956 36.416", "Si 5.793 4.908 37.555", "Si 0.018 1.921 30.927", "Si 1.943 5.797 32.299", "Si 1.943 0.013 33.684", "Si 3.868 3.820 34.972", "Si 3.868 5.747 36.341", "Si 5.792 2.475 37.736", "Ti 0.018 6.099 39.031", "Ti 1.943 6.933 41.613", "Ti 1.943 2.291 40.561", "Si 0.018 0.567 40.462", "Si 1.943 4.845 40.227", "Si 1.943 0.226 38.945", "Si 0.018 3.559 39.370", "Ti 0.018 1.436 42.909", "Ti 1.943 5.262 44.535", "Ti 0.018 4.492 41.888", "Si 0.018 3.557 44.438", "Si 1.943 0.146 44.112", "Si 1.943 3.149 42.990", "Si 0.018 6.550 43.343", "Ti 3.868 6.099 39.031", "Ti 5.792 6.933 41.613", "Ti 5.793 2.291 40.560", "Si 3.868 0.567 40.462", "Si 5.793 4.845 40.227", "Si 5.792 0.225 38.945", "Si 3.868 3.559 39.371", "Ti 3.868 1.436 42.909", "Ti 5.793 5.262 44.535", "Ti 3.867 4.492 41.888", "Si 3.868 3.557 44.438", "Si 5.793 0.146 44.111", "Si 5.793 3.149 42.990", "Si 3.868 6.550 43.343", "Ti 1.943 2.208 45.552", "Ti 0.018 4.408 46.861", "Ti 0.018 7.451 45.845", "Si 1.943 6.110 46.969", "Si 0.018 1.820 47.286", "Ti 5.792 2.208 45.552", "Ti 3.868 4.408 46.861", "Ti 3.868 7.451 45.845", "Si 5.793 6.110 46.969", "Si 3.868 1.820 47.286", "Ti 1.943 5.149 49.510", "Ti 1.943 0.538 48.501", "Si 0.018 6.525 48.433", "Si 1.943 3.115 48.041", "Ti 0.018 7.388 50.852", "Ti 1.943 3.520 52.437", "Ti 0.018 2.761 49.760", "Si 0.018 1.816 52.369", "Si 1.943 6.098 52.033", "Si 1.943 1.393 50.919", "Si 0.018 4.810 51.255", "Ti 5.793 5.149 49.510", "Ti 5.793 0.538 48.501", "Si 3.868 6.525 48.433", "Si 5.793 3.115 48.040", "Ti 3.868 7.388 50.852", "Ti 5.793 3.520 52.437", "Ti 3.868 2.761 49.760", "Si 3.868 1.816 52.369", "Si 5.793 6.098 52.033", "Si 5.793 1.393 50.919", "Si 3.868 4.810 51.255"], "doped": ["Si 3.558 3.859 7.726", "Si 3.905 5.785 9.012", "Si 5.826 1.933 10.373", "Si 5.789 3.857 11.733", "Si 0.015 0.006 13.095", "Si 0.017 1.930 14.457", "Si 1.942 5.778 15.819", "Si 1.942 0.003 17.181", "Si 3.558 0.010 7.725", "Si 3.905 1.934 9.012", "Si 5.826 5.783 10.373", "Si 5.789 0.008 11.734", "Si 0.015 3.856 13.095", "Si 0.017 5.780 14.457", "Si 1.942 1.929 15.819", "Si 1.942 3.853 17.182", "Si 7.407 3.860 7.729", "Si 0.057 5.785 9.014", "Si 1.977 1.933 10.374", "Si 1.940 3.857 11.734", "Si 3.865 0.006 13.096", "Si 3.867 1.930 14.457", "Si 5.792 5.778 15.819", "Si 5.792 0.003 17.181", "Si 7.407 0.011 7.730", "Si 0.057 1.935 9.014", "Si 1.977 5.783 10.374", "Si 1.940 0.008 11.734", "Si 3.865 3.856 13.095", "Si 3.867 5.780 14.457", "Si 5.792 1.929 15.819", "Si 5.792 3.853 17.182", "H 2.086 3.859 7.518", "H 4.129 3.859 6.355", "H 2.086 0.010 7.513", "H 4.132 0.010 6.355", "H 0.270 3.860 6.354", "H 5.933 3.861 7.533", "H 5.932 0.012 7.538", "H 0.266 0.010 6.354", "Si 3.867 3.851 18.543", "Si 3.867 5.776 19.905", "Si 5.791 1.924 21.269", "Si 5.791 3.849 22.629", "Si 0.017 -0.004 23.992", "Si 0.017 1.923 25.349", "Si 1.940 5.767 26.719", "Si 1.938 -0.003 28.075", "Si 3.867 3.833 29.437", "Si 3.867 0.002 18.543", "Si 3.867 1.925 19.906", "Si 5.791 5.775 21.268", "Si 5.791 -0.001 22.632", "Si 0.017 3.848 23.989", "Si 0.017 5.769 25.355", "Si 1.937 1.923 26.716", "Si 1.936 3.843 28.085", "Si 3.867 -0.002 29.427", "Si 0.017 3.851 18.545", "Si 0.017 5.776 19.906", "Si 1.943 1.924 21.269", "Si 1.943 3.849 22.629", "Si 3.867 -0.002 23.997", "Si 3.867 1.924 25.358", "Si 5.794 5.767 26.719", "Si 5.796 -0.004 28.075", "Si 0.017 3.847 29.461", "Si 0.017 0.002 18.544", "Si 0.017 1.926 19.907", "Si 1.943 5.774 21.268", "Si 1.943 -0.002 22.632", "Si 3.867 3.847 23.993", "Si 3.867 5.770 25.358", "Si 5.797 1.922 26.716", "Si 5.797 3.842 28.085", "Si 0.017 -0.006 29.444", "Si 3.867 5.769 30.775", "Si 5.788 1.908 32.175", "Si 5.760 3.846 33.511", "Si 0.017 -0.159 34.825", "Sb 0.017 1.869 36.362", "Si 1.949 4.941 37.521", "Si 3.867 1.909 30.805", "Si 5.766 5.773 32.159", "Si 5.745 -0.015 33.549", "Si 0.018 3.899 34.804", "Si 0.018 5.714 36.292", "Si 2.081 2.540 37.831", "Si 0.017 5.780 30.823", "Si 1.946 1.908 32.175", "Si 1.974 3.846 33.511", "Si 3.867 0.024 35.004", "Si 3.867 1.964 36.372", "Si 5.786 4.940 37.521", "Si 0.017 1.911 30.815", "Si 1.968 5.773 32.159", "Si 1.988 -0.016 33.549", "Si 3.867 3.827 34.918", "Si 3.867 5.753 36.291", "Si 5.652 2.540 37.832", "Ti 0.018 6.122 38.997", "Ti 1.941 6.955 41.607", "Ti 1.936 2.309 40.545", "Si 0.018 0.582 40.453", "Si 1.933 4.876 40.225", "Si 1.952 0.236 38.948", "Si 0.018 3.587 39.367", "Ti 0.018 1.445 42.907", "Ti 1.941 5.274 44.524", "Ti 0.017 4.506 41.889", "Si 0.018 3.568 44.440", "Si 1.943 0.157 44.109", "Si 1.943 3.159 42.988", "Si 0.018 6.564 43.342", "Ti 3.868 6.120 39.008", "Ti 5.794 6.955 41.607", "Ti 5.798 2.310 40.545", "Si 3.868 0.580 40.470", "Si 5.803 4.876 40.224", "Si 5.783 0.237 38.947", "Si 3.867 3.586 39.391", "Ti 3.868 1.446 42.913", "Ti 5.794 5.274 44.524", "Ti 3.868 4.501 41.876", "Si 3.868 3.571 44.438", "Si 5.792 0.157 44.109", "Si 5.793 3.159 42.988", "Si 3.868 6.560 43.339", "Ti 1.944 2.219 45.545", "Ti 0.018 4.414 46.862", "Ti 0.018 7.457 45.843", "Si 1.943 6.114 46.963", "Si 0.018 1.826 47.283", "Ti 5.791 2.219 45.545", "Ti 3.868 4.414 46.862", "Ti 3.868 7.456 45.843", "Si 5.793 6.114 46.962", "Si 3.868 1.826 47.283", "Ti 1.943 5.153 49.508", "Ti 1.943 0.543 48.497", "Si 0.018 6.530 48.433", "Si 1.943 3.119 48.038", "Ti 0.018 7.388 50.852", "Ti 1.943 3.520 52.437", "Ti 0.018 2.760 49.759", "Si 0.018 1.816 52.369", "Si 1.943 6.098 52.034", "Si 1.943 1.393 50.920", "Si 0.018 4.810 51.255", "Ti 5.793 5.153 49.508", "Ti 5.792 0.543 48.497", "Si 3.868 6.529 48.433", "Si 5.792 3.119 48.038", "Ti 3.868 7.388 50.852", "Ti 5.793 3.520 52.437", "Ti 3.868 2.760 49.759", "Si 3.868 1.816 52.369", "Si 5.793 6.098 52.034", "Si 5.793 1.393 50.920", "Si 3.868 4.810 51.255"]}, "notes_on_the_results": {"warnings": ["In r²SCAN a site in the first atomic layer of TiSi is only 0.07 eV over the interface's lowest and gives a shift of −0.10 eV, so the shift hangs on which is taken.", "On some of the other sites r²SCAN's Fermi level reaches a band edge, which limits their shifts."]}, "run_times": ["r²SCAN relaxation in our DFT code, 25 runs (160 to 320 atoms): 184 to 628 s each on 16 vCPUs (AMD EPYC).", "search of the dopant's sites with the learned potential PET-MAD (160 atoms): 644 s on 16 vCPUs (AMD EPYC).", "r²SCAN single point in our DFT code, 29 runs (160 to 320 atoms): 122 to 723 s each on 16 vCPUs (AMD EPYC).", "HSE06 single point in our DFT code, 11 runs (160 atoms): 283 to 607 s each on 32 vCPUs (AMD EPYC).", "run in our DFT code that needed a larger machine (160 atoms): 806 s on 32 vCPUs (AMD EPYC).", "HSE06 single point in our DFT code (160 atoms): 624 s on 60 vCPUs (AMD EPYC).", "r²SCAN band edges of a bulk crystal in our DFT code, 2 runs (2 atoms): 5 s each on 16 vCPUs (AMD EPYC).", "HSE06 band edges of a bulk crystal in our DFT code (2 atoms): 7 s on 16 vCPUs (AMD EPYC)."]}